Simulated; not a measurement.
{"formula": "TiO2", "space_group": "I4_1/amd", "property": "the electronic and static permittivities, Born charges and optical vibrations at Γ", "method": {"name": "the dielectric response, starting from the crystal as relaxed in r²SCAN+D4", "program": "our DFT code", "run_in": "r²SCAN+D4", "as_run": ["Our DFT code calculated the response to a field by perturbation theory in r²SCAN, and the vibrations at Γ from displacements in r²SCAN+D4, for the relaxed crystal."], "by_quantity": ["birefringence: r²SCAN, of the electrons alone, at long wavelengths; in size", "electronic permittivity: r²SCAN", "refractive index: r²SCAN, of the electrons alone, at long wavelengths"], "in_general": "Perturbation theory gives the electronic permittivity and, except in most magnets, the Born charges. Where it can't take the ground state's functional, another stands in. Harmonic vibrations give the ions' part. Against measurements, r²SCAN's electronic permittivity was typically 5% off (HSE06's 2%), at worst 31% high or 66% low, and the top frequency 3%. Across 120 crystals, r²SCAN's static permittivity was typically 4% off below 20, and 21% above. Our DFT code gives the electrons' response and force constants. A repeat uses VASP. Our own scripts take slopes where runs give only forces or Berry phases, impose symmetry and sum rules, find the modes, and apply Gonze and Lee's formulas."}, "notes": ["Our DFT code calculated the response to a field by perturbation theory in r²SCAN, and the vibrations at Γ from displacements in r²SCAN+D4, for the relaxed crystal."], "values": {"electronic_permittivity": "6.0 (in r²SCAN)", "static_permittivity": 45.1, "refractive_index": "2.45 (in r²SCAN)", "birefringence": "0.091 (in r²SCAN)", "lowest_optical_vibration_at_Γ_in_cm⁻¹": 142, "highest_vibration_at_Γ_without_the_longitudinal_shift_in_cm⁻¹": 637, "highest_vibration_at_Γ_with_the_longitudinal_shift_in_cm⁻¹": 868}, "structure": {"origin_choice": 2, "cell": {"a": 3.771, "c": 9.553}, "sites": [["Ti", "4a", 0, 0.75, 0.125], ["O", "8e", 0, 0.25, 0.0826]], "relaxed_in": "r²SCAN+D4", "starting_structure": "a measured one from the Crystallography Open Database"}, "notes_on_the_results": {"notes": ["Electronic permittivity ε∞, with the ions held: 6.15 in the plane of a and b and 5.71 along c, with a mean of 6.00. Well below the gap and above the vibrations, the mean gives a refractive index of 2.450, and the birefringence is 0.091, with the lower index for a field along c.", "Born charges in e, as means over directions: Ti +6.17, O −3.08 (principal values −5.30, −2.82 and −1.13).", "Static permittivity, with the ions free and the cell held: 54.4 in the plane of a and b and 26.5 along c, with a mean of 45.1. Of the 39.1 that the ions add to the mean, 26.5 comes from the vibration at 242 cm⁻¹ (kinetic energy 62% O and 38% Ti), 6.94 from that at 340 cm⁻¹ (60% O and 40% Ti) and 5.65 from that at 432 cm⁻¹ (98% O). The polar vibrations' mean frequency, weighted by what each adds and taken over inverse squares, is 268 cm⁻¹.", "Optical vibrations at Γ, without the longitudinal shift, in cm⁻¹: 142 (×2), 183 (×2), 242* (×2), 340*, 387, 432* (×2), 509, 525, 551, 637 (×2). Those marked * are infrared-active. The lowest one's kinetic energy is 100% Ti, and the highest one's 100% O. With the field that a long polar wave brings, the highest frequency in any direction is 868 cm⁻¹, and that vibration's kinetic energy is 71% O and 29% Ti."]}, "run_times": {"this_calculation": ["Our DFT code, r²SCAN+D4 finite-difference Γ-point phonons with their ground state (6 atoms, 200 k-points): 16 s on 4 vCPUs (AMD EPYC).", "Our DFT code, r²SCAN DFPT permittivity and Born charges with their ground state (6 atoms, 200 k-points, further k-points of its own for the field's response): 6 s on 4 vCPUs (AMD EPYC).", "Together these used 88 vCPU-seconds."]}}